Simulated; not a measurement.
{"formula": "La3CuSiS7", "space_group": "P6_3", "property": "point defect", "of": {"defect": "La on Cu's site"}, "method": {"name": "HSE06 supercell at one k-point, with the atoms held where r²SCAN left them after a search in PBEsol, and corrected for its size", "program": "VASP 6.6.1, with our DFT code for the band gap and the permittivities, and pydefect 0.10.1 for the correction", "known_error": "This sort of defect wasn't checked systematically, but donors' levels deeper than 0.1 eV were 0.3 eV from measured ones on average, and anion vacancies' 0.5 eV."}, "notes": ["Charges from +3 to 0 were calculated, in a supercell of 48 atoms whose images lie 10.4 Å apart. There, at one mean-value k-point, away from Γ, VASP relaxed 13 defect structures with PBEsol, and then, with r²SCAN, the best at each charge that the defect held. A relaxation stops, often at its first step in the second functional, once it is predicted to gain under 4 meV more in the first or 8 meV in the second, and that gain is counted. One that runs out of steps may have up to 50 meV left. The size correction (after Kumagai and Oba) uses a static permittivity of 14.1 to 15.8 by axis.", "VASP then ran HSE06 on four of the defect's structures and on the perfect cell, with the atoms held. Those are the states that were stable in r²SCAN or might become so, with any other spin that lay lowest in PBEsol but that neither of the two could hold, and the hybrid hasn't tested any other charge. The valence-band top is the perfect cell's highest level, moved by r²SCAN's step from its k-point to the true top, and the gap of 2.7 eV is HSE06's by our DFT code.", "Where La has a partly filled d or f shell, its levels are less sure, since its structures and spins come from semilocal functionals, and a hybrid too can misplace such a shell. Much of the conduction-band bottom lies on La, whose 4f levels r²SCAN misplaces, so the defect's levels are less sure than usual.", "Only the nearest neighbours are listed, so longer bonds may be left out.", "The remaining notes are on the crystal's structure and ground state.", "r²SCAN puts Cu's and Ag's filled d levels too high, so such a compound's gap is typically 0.6 to 1.1 eV too narrow, and can close."], "caution": "Some of these results are doubtful; see the notes after them.", "values": {"host_band_gap_eV": 2.67, "stable_charges": null, "transition_levels": [{"charges": "+2/+1", "above_valence_band_eV": null, "below_conduction_band_eV": null}, {"charges": "+1/0", "above_valence_band_eV": null, "below_conduction_band_eV": null}]}, "structure": {"cell": {"a": 10.358, "c": 5.851}, "sites": [["La", "6c", 0.1233, 0.3568, 0], ["Cu", "2a", 0, 0, 0.0223], ["Si", "2b", "1/3", "2/3", 0.4138], ["S", "2b", "1/3", "2/3", 0.7732], ["S", "6c", 0.0843, 0.2466, 0.5135], ["S", "6c", 0.1161, 0.5899, 0.2752]], "relaxed_in": "r²SCAN", "starting_structure": "a calculated one from the Materials Project"}, "ground_state": {"method": "r²SCAN", "program": "our DFT code", "energy_above_hull_meV_per_atom": 0, "magnetic_order": "none"}, "notes_on_the_results": {"notes": ["The study in r²SCAN has these doubts. At a charge of +1 the electron settles on La, whose empty 4f levels r²SCAN puts too low, so that charge's energy and levels aren't settled. Whether a charge more negative than +1 is stable isn't known, since that turns on an energy that this method can't give. The hybrid ran only on its structures, so a level beside a charge of +1 isn't settled here either.", "As the Fermi level rises through the gap, the defect's charge seems to go from +2 to +1, then 0. (+2/+1) isn't settled: at a charge of +1, the study in r²SCAN, with self-interaction taken out, traps its electron, and the hybrid binds it less than that study does, and by under 0.6 eV if at all, on a structure from that study. (+1/0) isn't settled: at a charge of +1, the study in r²SCAN, with self-interaction taken out, traps its electron, and the hybrid binds it less than that study does, and by under 0.6 eV if at all, on a structure from that study. It isn't known whether the defect can turn negative.", "Counting from the valence-band top, the study from r²SCAN's energies, in the same gap, has (+2/+1) at 2.24 eV; (+1/0) not settled. That study's energy at a charge of +1 isn't plain r²SCAN's, whose self-interaction tends to spread a carrier. The trapped electron's energy is taken from its orbital, as calculated in the same structure without that carrier. Not all of that study's levels are settled.", "At a charge of +2, it has 6 S at 2.70 to 2.98 Å and 1 Cu at 2.79 Å, where Cu had 3 S at 2.25 Å and 1 Cu at 2.93 Å, and lies 0.9 Å off the site, and one Cu atom has moved 0.8 Å away from the defect's site.", "With self-interaction taken out, the study in r²SCAN traps an electron 0.44 eV from the conduction-band bottom, at a charge of +1. Methods can differ by half an eV or more on such a carrier, even on one structure.", "These further numbers aren't settled. A state at a charge of +1 isn't counted, since a carrier is bound less than in r²SCAN with its self-interaction taken out. If it is counted, then by HSE06's own states, at +2, +1 and 0, (+2/+1) lies 0.26 eV below the conduction-band bottom, and (+1/0) lies 0.04 eV inside the conduction band.", "HSE06 often makes so wide a gap too narrow, by a few tenths of an eV or, in the widest, by over 2 eV, so levels may lie further from one edge or both than is given, and one just inside the true gap may be missed."]}, "run_times": {"this_property": ["Our DFT code, r²SCAN single point (24 atoms, 36 k-points): 25 s on 4 vCPUs (AMD EPYC).", "Our DFT code, HSE06 single point with band energies (24 atoms, 36 k-points, bands at 2 k-points): 3.6 min on 32 vCPUs (AMD EPYC).", "Our DFT code, r²SCAN single point with band energies (24 atoms, 45 k-points, bands at 4 k-points): 33 s on 4 vCPUs (AMD EPYC).", "Our DFT code, r²SCAN DFPT Γ-point phonons, permittivity and Born charges with their ground state (24 atoms, 45 k-points, further k-points of its own for the field's response): 2.7 min on 16 vCPUs (AMD EPYC).", "pydefect, finite-size charge corrections, 16 runs: 1 to 4 s each on 4 vCPUs (AMD EPYC), summing to 38 s.", "Its runs, timed or not, include those on the perfect crystal, and the semilocal search for the defect's structures."]}}